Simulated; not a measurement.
{"material": "amorphous SiO₂/largely crystalline HfO₂ with an oxide layer of 75% Ce and 25% Ta", "family": "dipole layers between amorphous silica and largely crystalline hafnia", "design": {"dopant": "Ce", "codopant": "Ta", "share": 25}, "added_cations_1e14_per_cm2": {"Ce": 5.44, "Ta": 1.81}, "method": "Learned potentials made this structure. NEP89 quenched the two films, and PET-MAD relaxed them, and then, with every mass set to 25 u, melted the middle of the stack at 5000 K, held it at 3200 K for 4.5 ps, cooled it to 1400 K in 9 ps and then to 100 K, and relaxed it. r²SCAN at 500 eV (PAW, Γ point, dipole correction) then relaxed it for up to 12 steps, towards 0.12 eV/Å. Atoms tagged 0 stayed where the potentials put them, and those tagged 2 moved as one body. The undoped stacks' and crystalline oxides' values were calculated beforehand in the DFT code, with the same PAW files. A threshold shift is the vacuum step of a blank, which is the same stack with a layer of HfO₂, less this stack's.", "check_against_measurements": "This method missed its check: for six elements, differences between mean shifts were 0.32 V off, where 0.25 was allowed and predicting no change gives 0.44. That supports a large change's direction, and not its size. The other quantities are unchecked. No measured shift was compared for Ce.", "limits": "There is no silicon channel, gate metal or fixed charge, and the layer was put at the interface by hand. The potentials have no explicit long-range electrostatics. PET-MAD's energies favour large dipoles more than r²SCAN's do, so it probably exaggerates differences between layers. The slab's free faces can set its gap. The melt's height is fixed by an assumed volume for each oxide, which the added thickness mostly repeats.", "note": "This is one small glass. Its step scatters from glass to glass by 0.6 to 1.2 V, depending on the layer, so only the mean of many is a prediction. A state's shares are as the DFT code divides it among the atoms, and another division would give other shares.", "zero_of_the_shifts": "The blank only adds HfO₂ to HfO₂, which should shift nothing, yet its vacuum step lies 0.26 ± 0.05 V from that of the stack with no layer, for an unknown cause. So the zero of these shifts is unsure by about that much, and those from the blank were mostly more negative than the measured ones.", "threshold_shift_of_all_cells_V": {"mean": -0.373, "standard_error": 0.055, "cells": 120, "mean_from_the_stack_with_no_layer": -0.098}, "r2SCAN": {"vacuum_step_hafnia_less_silica_eV": -1.233, "slab_gap_eV": 1.612, "highest_filled_state_shares": {"Si": 0.0, "O": 0.95, "Hf": 0.04, "Ce": 0.0, "Ta": 0.0}, "lowest_empty_state_shares": {"Si": 0.0, "O": 0.03, "Hf": 0.0, "Ce": 0.97, "Ta": 0.0}, "threshold_shift_V": -0.679, "largest_force_left_eV_per_angstrom": 0.105, "dopants": {"Ce": {"effective_coordination_number": 5.56, "oxygen_bond_angstrom": 2.245, "share_of_its_oxygens_on_Si": 0.41, "share_of_its_oxygens_on_Hf": 0.45}, "Ta": {"effective_coordination_number": 4.53, "oxygen_bond_angstrom": 1.912, "share_of_its_oxygens_on_Si": 0.4, "share_of_its_oxygens_on_Hf": 0.1}}, "Si_O_Si_bridges": 40, "oxygens_on_one_Si": 16, "O_O_bonds": 0}, "structure_from_the_learned_potentials": {"cell_angstrom": [10.5, 10.5, 30.0], "elements": "Si Si O O O O Si Si O Si Si Si O O Si O O O O O Si Si Si O Si Si O O Si Si O Si O O O O O Si Si O O O O O O O O O O O Si O Si O O O Si O O O Si O O O O O O O O Si Si O O O O O O O O Hf Hf O Hf Hf O O Hf O O Hf Hf O O O Hf O O O O O O O Hf O O Hf Hf Hf Hf O O Hf Hf O O O Hf Hf O O O O O O Hf O O Hf Hf O O O O Hf O O Hf O O O Hf O Hf O Ce Ce Ta O O O Ce O Ta O Ce O O O O O Ce O O O O O Ce O O", "tags": "0101000101110111110101010110000011101111000110111011010110100001100110101222221122222221122112121212111111122221122122211121221212122111112211111111111111111111111111111", "positions_angstrom": [[0.085, 1.847, 6.399], [1.003, 8.124, 9.436], [5.733, 1.923, 9.061], [3.457, 3.192, 9.87], [9.48, 2.924, 5.767], [9.494, 8.159, 6.338], [8.336, 3.964, 6.394], [1.625, 9.015, 12.307], [6.788, 7.422, 6.109], [3.163, 2.842, 11.423], [6.914, 1.501, 10.012], [7.403, 9.671, 11.451], [6.843, 3.628, 5.82], [0.721, 7.779, 12.863], [5.848, 7.306, 11.09], [1.523, 2.983, 11.698], [5.159, 6.295, 12.145], [3.175, 8.841, 12.789], [8.656, 5.58, 6.29], [2.314, 0.246, 15.349], [0.212, 9.227, 6.69], [0.008, 3.616, 11.53], [4.4, 2.756, 8.666], [10.452, 5.139, 12.026], [8.275, 7.118, 6.77], [8.604, 7.451, 9.913], [1.47, 8.988, 10.698], [4.267, 8.167, 5.327], [3.259, 9.254, 6.078], [3.869, 7.798, 8.446], [1.657, 8.867, 5.966], [5.261, 3.991, 6.081], [3.033, 7.886, 19.102], [7.329, 6.68, 10.646], [5.543, 0.438, 14.859], [4.216, 2.88, 5.456], [8.605, 8.893, 10.684], [8.008, 1.918, 12.572], [8.439, 7.048, 15.956], [3.712, 1.407, 11.871], [1.594, 2.156, 5.85], [10.28, 0.24, 6.203], [2.362, 7.375, 8.874], [4.864, 7.721, 9.815], [9.159, 8.339, 15.308], [8.092, 7.309, 8.391], [8.404, 1.514, 9.381], [6.291, 8.618, 11.998], [4.892, 4.777, 14.458], [3.715, 9.208, 7.648], [5.547, 7.736, 17.249], [0.198, 9.848, 16.925], [5.203, 6.975, 6.006], [3.091, 2.509, 14.388], [8.313, 3.641, 7.975], [7.984, 0.273, 12.495], [9.456, 9.835, 15.842], [0.012, 2.103, 8.0], [10.228, 7.133, 9.809], [4.516, 6.73, 7.446], [3.172, 1.799, 6.126], [5.078, 5.465, 5.381], [3.427, 1.845, 7.738], [5.623, 7.841, 18.924], [9.972, 3.628, 10.021], [3.462, 0.288, 5.57], [4.916, 3.97, 7.693], [1.321, 0.039, 12.817], [6.56, 10.479, 10.341], [9.313, 2.744, 8.868], [4.254, 5.291, 13.033], [0.502, 9.185, 8.308], [0.162, 4.397, 18.816], [4.341, 4.393, 22.86], [1.864, 2.637, 24.618], [4.673, 6.142, 24.672], [9.923, 2.635, 24.672], [1.864, 6.14, 24.618], [2.716, 0.444, 18.901], [9.42, 6.177, 19.287], [3.23, 9.639, 23.145], [7.113, 9.641, 24.616], [5.818, 7.888, 24.246], [0.567, 4.385, 24.247], [4.341, 0.89, 22.861], [1.813, 7.89, 22.659], [0.566, 7.886, 24.246], [0.404, 6.1, 20.758], [8.044, 1.159, 18.974], [0.569, 0.886, 24.248], [8.481, 9.638, 23.144], [9.199, 6.312, 17.199], [5.648, 6.154, 20.725], [9.593, 0.887, 22.86], [4.191, 2.739, 19.203], [7.063, 7.886, 22.659], [4.572, 6.469, 17.195], [1.864, 9.638, 24.618], [0.227, 7.808, 18.981], [7.115, 6.141, 24.619], [5.383, 4.344, 18.965], [8.179, 7.859, 19.069], [6.741, 4.401, 20.566], [8.164, 4.416, 19.171], [2.959, 2.536, 20.856], [1.576, 7.871, 20.525], [1.526, 4.426, 20.529], [3.23, 6.142, 23.145], [5.816, 0.888, 24.247], [4.672, 9.638, 24.672], [7.111, 2.638, 24.616], [4.22, 9.558, 19.322], [1.531, 0.897, 20.558], [9.924, 6.136, 24.67], [1.813, 4.389, 22.662], [2.986, 9.655, 21.028], [8.48, 2.636, 23.146], [8.481, 6.137, 23.144], [4.67, 2.642, 24.673], [8.174, 9.69, 20.971], [2.924, 6.131, 20.992], [0.462, 9.688, 20.672], [9.591, 4.384, 22.861], [5.661, 2.618, 20.741], [3.23, 2.641, 23.144], [7.063, 0.888, 22.66], [0.383, 2.696, 20.799], [5.816, 4.39, 24.248], [9.387, 2.741, 19.374], [7.061, 4.39, 22.662], [8.2, 2.628, 21.044], [1.813, 0.891, 22.66], [9.592, 7.888, 22.858], [6.884, 7.89, 20.594], [8.301, 5.899, 14.82], [5.314, 0.908, 18.882], [6.789, 0.918, 20.552], [8.762, 3.525, 16.515], [4.342, 7.89, 22.858], [9.923, 9.636, 24.671], [1.692, 0.836, 17.136], [4.974, 9.28, 17.127], [4.194, 6.069, 19.227], [5.676, 9.637, 20.714], [7.19, 4.139, 15.319], [9.485, 9.648, 18.983], [3.78, 3.521, 15.753], [0.738, 2.314, 16.271], [0.567, 6.412, 15.246], [3.986, 3.986, 12.154], [6.236, 0.718, 16.719], [8.192, 6.187, 21.019], [0.927, 5.98, 13.515], [7.509, 2.546, 13.939], [0.218, 4.55, 16.374], [0.268, 1.184, 18.833], [2.902, 4.436, 19.063], [7.051, 2.424, 11.349], [9.694, 0.433, 14.708], [8.162, 10.17, 16.791], [0.757, 1.732, 14.101], [3.38, 2.275, 17.268], [6.908, 7.468, 16.424], [9.568, 2.485, 12.326], [2.487, 4.678, 16.261], [0.545, 4.058, 14.229], [3.774, 0.18, 13.654], [5.646, 3.03, 16.396], [2.778, 5.915, 13.332]]}, "structure_after_r2SCAN": {"cell_angstrom": [10.5, 10.5, 30.0], "elements": "Si Si O O O O Si Si O Si Si Si O O Si O O O O O Si Si Si O Si Si O O Si Si O Si O O O O O Si Si O O O O O O O O O O O Si O Si O O O Si O O O Si O O O O O O O O Si Si O O O O O O O O Hf Hf O Hf Hf O O Hf O O Hf Hf O O O Hf O O O O O O O Hf O O Hf Hf Hf Hf O O Hf Hf O O O Hf Hf O O O O O O Hf O O Hf Hf O O O O Hf O O Hf O O O Hf O Hf O Ce Ce Ta O O O Ce O Ta O Ce O O O O O Ce O O O O O Ce O O", "tags": "0101000101110111110101010110000011101111000110111011010110100001100110101222221122222221122112121212111111122221122122211121221212122111112211111111111111111111111111111", "positions_angstrom": [[0.085, 1.847, 6.399], [1.0, 8.126, 9.443], [5.733, 1.923, 9.061], [3.474, 3.17, 9.897], [9.48, 2.924, 5.767], [9.494, 8.159, 6.338], [8.336, 3.964, 6.394], [1.578, 9.023, 12.344], [6.788, 7.422, 6.109], [3.165, 2.831, 11.452], [6.917, 1.495, 10.015], [7.415, 9.646, 11.446], [6.843, 3.628, 5.82], [0.706, 7.75, 12.883], [5.854, 7.286, 11.081], [1.536, 3.023, 11.739], [5.141, 6.287, 12.146], [3.135, 8.851, 12.819], [8.656, 5.58, 6.29], [2.279, 0.32, 15.513], [0.212, 9.227, 6.69], [0.007, 3.6, 11.556], [4.4, 2.756, 8.666], [10.402, 5.103, 12.116], [8.275, 7.118, 6.77], [8.609, 7.425, 9.91], [1.424, 8.998, 10.729], [4.267, 8.167, 5.327], [3.259, 9.254, 6.078], [3.869, 7.798, 8.446], [1.657, 8.867, 5.966], [5.261, 3.991, 6.081], [3.009, 8.02, 19.351], [7.332, 6.648, 10.644], [5.461, 0.457, 14.991], [4.216, 2.88, 5.456], [8.606, 8.871, 10.666], [8.044, 1.867, 12.586], [8.352, 7.199, 16.175], [3.639, 1.388, 11.949], [1.594, 2.156, 5.85], [10.28, 0.24, 6.203], [2.362, 7.375, 8.874], [4.866, 7.717, 9.817], [9.125, 8.489, 15.58], [8.092, 7.309, 8.391], [8.401, 1.513, 9.373], [6.312, 8.587, 11.995], [4.939, 4.795, 14.474], [3.715, 9.208, 7.648], [5.471, 7.909, 17.474], [0.148, 10.045, 17.125], [5.203, 6.975, 6.006], [3.116, 2.525, 14.478], [8.313, 3.641, 7.975], [8.023, 0.225, 12.505], [9.4, 10.008, 16.048], [0.012, 2.103, 8.0], [10.236, 7.114, 9.806], [4.516, 6.73, 7.446], [3.172, 1.799, 6.126], [5.078, 5.465, 5.381], [3.427, 1.845, 7.738], [5.586, 8.039, 19.139], [9.97, 3.61, 10.047], [3.462, 0.288, 5.57], [4.916, 3.97, 7.693], [1.271, 0.018, 12.939], [6.567, 10.474, 10.358], [9.313, 2.744, 8.868], [4.264, 5.276, 13.052], [0.502, 9.185, 8.308], [0.156, 4.513, 18.987], [4.286, 4.531, 23.08], [1.81, 2.776, 24.838], [4.618, 6.281, 24.892], [9.868, 2.774, 24.893], [1.81, 6.278, 24.839], [2.757, 0.674, 19.12], [9.38, 6.311, 19.465], [3.176, 9.778, 23.365], [7.058, 9.779, 24.837], [5.764, 8.027, 24.467], [0.512, 4.523, 24.468], [4.286, 1.029, 23.081], [1.758, 8.028, 22.88], [0.511, 8.024, 24.466], [0.35, 6.217, 20.952], [8.106, 1.265, 19.244], [0.514, 1.024, 24.468], [8.426, 9.777, 23.365], [9.163, 6.406, 17.353], [5.612, 6.277, 20.895], [9.538, 1.025, 23.08], [4.17, 2.831, 19.421], [7.009, 8.024, 22.88], [4.537, 6.612, 17.429], [1.81, 9.776, 24.838], [0.206, 7.932, 19.176], [7.06, 6.279, 24.84], [5.362, 4.434, 19.151], [8.152, 7.992, 19.277], [6.721, 4.52, 20.76], [8.152, 4.523, 19.355], [2.924, 2.675, 21.079], [1.528, 7.997, 20.734], [1.501, 4.561, 20.744], [3.175, 6.28, 23.365], [5.761, 1.027, 24.468], [4.618, 9.777, 24.892], [7.056, 2.776, 24.837], [4.191, 9.702, 19.573], [1.511, 1.042, 20.773], [9.869, 6.275, 24.89], [1.758, 4.527, 22.882], [2.932, 9.814, 21.238], [8.425, 2.774, 23.366], [8.426, 6.275, 23.365], [4.616, 2.78, 24.893], [8.134, 9.814, 21.182], [2.877, 6.24, 21.196], [0.426, 9.832, 20.86], [9.536, 4.523, 23.081], [5.616, 2.733, 20.941], [3.176, 2.779, 23.365], [7.008, 1.026, 22.881], [0.343, 2.842, 21.051], [5.761, 4.528, 24.469], [9.392, 2.868, 19.622], [7.006, 4.528, 22.882], [8.15, 2.784, 21.263], [1.758, 1.029, 22.88], [9.537, 8.026, 23.078], [6.854, 8.021, 20.805], [8.1, 6.15, 14.963], [5.366, 1.015, 19.077], [6.777, 1.037, 20.774], [8.843, 3.669, 16.486], [4.287, 8.029, 23.078], [9.868, 9.774, 24.892], [1.717, 0.938, 17.312], [4.833, 9.423, 17.319], [4.159, 6.166, 19.429], [5.628, 9.774, 20.971], [7.306, 4.191, 15.249], [9.456, 9.8, 19.191], [3.866, 3.55, 15.803], [0.818, 2.418, 16.444], [0.556, 6.454, 15.307], [4.026, 3.959, 12.192], [6.112, 0.832, 16.858], [8.148, 6.308, 21.215], [0.922, 5.967, 13.578], [7.541, 2.488, 13.957], [0.327, 4.678, 16.571], [0.293, 1.345, 19.041], [2.875, 4.526, 19.254], [7.079, 2.388, 11.374], [9.672, 0.557, 14.871], [8.098, 10.408, 16.957], [0.759, 1.805, 14.249], [3.539, 2.321, 17.354], [6.871, 7.707, 16.706], [9.605, 2.452, 12.37], [2.614, 4.738, 16.339], [0.55, 4.091, 14.366], [3.715, 0.162, 13.75], [5.757, 3.088, 16.388], [2.775, 5.87, 13.378]]}, "run_times": ["melt and quench of 2 cells with the learned potential PET-MAD, 64 runs (169 atoms): 2,068 to 5,326 s each on 4 vCPUs (AMD EPYC, Intel Xeon).", "r²SCAN relaxation, 127 runs (169 atoms): 461 to 5,617 s each on 16 vCPUs (AMD EPYC, Intel Xeon).", "HSE06 single point, 4 runs (169 atoms): 771 to 1,297 s each on 16 vCPUs (AMD EPYC, Intel Xeon)."]}